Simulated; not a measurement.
{"formula": "Mg6ZrO8", "space_group": "Fm-3m", "property": "electric field gradients and quadrupole couplings", "method": {"name": "r²SCAN", "program": "dft", "known_error": "In our tests on 74 crystals, 83 quadrupole couplings of various elements lay typically 10% from the measured ones, and within 25% four times in five, though small ones can be far off."}, "notes": ["The gradients are for atoms at rest. Vzz is the tensor's principal value of largest size. A coupling is the size of eQVzz/h, for the isotope's tabulated quadrupole moment Q (Stone, IAEA, INDC(NDS)-0833, 2021). A site's number counts its element's sites in the structure's order.", "The remaining notes are on the crystal's structure and ground state.", "The gap in r²SCAN is typically 20 to 30% too narrow, by our tests."], "structure": {"cell": {"a": 8.577}, "sites": [["Mg", "24d", 0, 0.25, 0.25], ["Zr", "4a", 0, 0, 0], ["O", "8c", 0.25, 0.25, 0.25], ["O", "24e", 0.2404, 0, 0]], "relaxed_in": "r²SCAN", "starting_structure": "a guess, made by putting other elements into a structure that a learned potential had relaxed, and scaling its cell"}, "values": {"sites": {"Mg": {"Vzz_1e21_V_per_m2": 0.071, "asymmetry": 0.15, "Vzz_axis": "along ⟨110⟩", "isotope": "25Mg", "quadrupole_coupling_size_MHz": 0.342, "highest_NQR_line_MHz": 0.102}, "Zr": {"Vzz_1e21_V_per_m2": 0.0}, "O1": {"Vzz_1e21_V_per_m2": 0.0}, "O2": {"Vzz_1e21_V_per_m2": -4.56, "asymmetry": 0.0, "isotope": "17O", "quadrupole_coupling_size_MHz": 2.82, "highest_NQR_line_MHz": 0.847}}}, "ground_state": {"method": "r²SCAN", "program": "dft", "energy_above_hull_meV_per_atom": 139, "magnetic_order": "none"}, "notes_on_the_results": {"notes": ["Among the atoms of Mg, Vzz lies along 6 different directions."]}, "run_times": {"this_property": ["r²SCAN single point with electric field gradients (15 atoms, 6×6×6 k-mesh): 6 s on 4 vCPUs (AMD EPYC)."]}}